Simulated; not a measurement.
{"formula": "Y3Ga3Al", "space_group": "C2/m", "property": "Bader charges", "method": {"name": "r²SCAN, with Bader's analysis of the density", "program": "our DFT code", "known_error": "In our tests on over 100 crystals, our DFT code's and VASP's mean charges of an element differed by 0.01 e in the median, and by about 0.3 e at most, in perchlorates, where our DFT code's match a calculation with all the electrons."}, "notes": ["Sites are numbered by element in the order of the structure's list, and are given only where an element's atoms differ by 0.05 e or more.", "A Bader charge is not an oxidation state: in a salt it's usually smaller, and in an alloy it also counts how the atoms share the space.", "Our own script averages the atoms' charges, and gives any maximum of the density on a bond between two like atoms of a non-metal or metalloid to those atoms.", "Electrons between the atoms, as in an electride, count as an atom's unless the density has a maximum there.", "The remaining notes are on the crystal's structure and ground state.", "r²SCAN can give a metal moments that are too large, or that the real one lacks, and can choose the wrong order."], "caution": "The crystal's structure or ground state is in some doubt; see the notes after the results.", "values": {"mean_charges_e": {"Y": 1.52, "Ga": -1.68, "Al": 0.48}, "charges_of_unlike_sites_e": {"Y1": 1.5, "Y2": 1.56, "Y3": 1.5, "Ga1": -1.7, "Ga2": -1.57, "Ga3": -1.77}, "mean_basin_volumes_Å3": {"Y": 17.8, "Ga": 28.9, "Al": 16.4}}, "structure": {"cell": {"a": 10.888, "b": 4.324, "c": 14.156, "beta": 110.13}, "sites": [["Y", "4i", 0.0211, 0, 0.376], ["Y", "4i", 0.1046, 0, 0.9227], ["Y", "4i", 0.2406, 0, 0.224], ["Ga", "4i", 0.3717, 0, 0.4561], ["Ga", "4i", 0.3914, 0, 0.9254], ["Ga", "4i", 0.4678, 0, 0.7707], ["Al", "4i", 0.2617, 0, 0.6045]], "relaxed_in": "r²SCAN", "starting_structure": "a calculated one from the Alexandria database"}, "ground_state": {"method": "r²SCAN", "program": "our DFT code", "energy_above_hull_meV_per_atom": 7, "magnetic_order": "ferromagnetic", "kind_of_order_is_decided_in_this_method": false}, "notes_on_the_results": {"notes": ["The remaining notes are on the crystal's structure and ground state.", "The magnetic order is undecided, since the lowest states are too close to rank with confidence."]}, "run_times": {"this_property": ["Our DFT code, r²SCAN single point with Bader charges (14 atoms, 384 k-points, spin-polarised): 97 s on 16 vCPUs (AMD EPYC)."]}}